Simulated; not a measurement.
{"formula": "TbOs2Si2", "space_group": "I4/mmm", "property": "core-level binding energy in X-ray photoemission", "of": {"line": "Os 4f7/2"}, "method": {"name": "HSE06 without the valence electrons' spin–orbit coupling, with a core electron lifted to the Fermi level on one atom in a supercell of 40 atoms, and the valence electrons relaxed (ΔSCF)", "program": "our DFT code", "known_error": "In our tests without moments, this calculation in HSE06 put 15 measured lines of elements past Ti too low by 0.4 to 2.8 eV, so only differences between one element's crystals should be set against measurements."}, "notes": ["The energies are the calculation's own, with no measured line to set their scale. In the supercell, our DFT code's search for a lower state of the electrons was off. Satellites, vibrations and surfaces are left out.", "The remaining notes are on the crystal's structure and ground state.", "Tb is calculated as trivalent, with its 4f electrons held in the core, so their moment and levels are left out. Its PAW file is pslibrary's, regenerated with an added f projector that was set by agreement with VASP.", "The ground state's values with spin–orbit coupling are our DFT code's without it, plus the changes that VASP finds in r²SCAN, since our DFT code can't add it with our PAW files that hold 4f electrons in the core."], "structure": {"cell": {"a": 4.166, "c": 9.625}, "sites": [["Tb", "2a", 0, 0, 0], ["Os", "4d", 0, 0.5, 0.25], ["Si", "4e", 0, 0, 0.3701]], "relaxed_in": "r²SCAN", "starting_structure": "a measured one from the Crystallography Open Database"}, "values": {"binding_energy_from_the_fermi_level_eV": 48.8, "counted_from": "the Fermi level"}, "ground_state": {"method": "r²SCAN", "program": "our DFT code", "energy_above_hull_meV_per_atom": 0, "magnetic_order_without_4f_moments": "none"}, "notes_on_the_results": {"notes": ["The same calculation in plain r²SCAN gives 49.75 eV. Part of that difference is the core's own, and alike in all of the element's crystals."]}, "run_times": {"this_property": ["Our DFT code, HSE06 single point (5 atoms, 256 k-points): 42 s on 16 vCPUs (AMD EPYC).", "Our DFT code, HSE06 ΔSCF core-level binding energy from a ground state and a spin-polarised core-hole run (40 atoms, 32 k-points): 15 min on 32 vCPUs (AMD EPYC).", "Our DFT code, r²SCAN single point (5 atoms, 256 k-points): 8 s on 4 vCPUs (AMD EPYC).", "Our DFT code, r²SCAN ΔSCF core-level binding energy from a ground state and a spin-polarised core-hole run (40 atoms, 32 k-points): 64 s on 16 vCPUs (AMD EPYC).", "Together these used 8.2 vCPU-hours."]}}